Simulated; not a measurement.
{"formula": "BaGa2ZrCl8", "space_group": "P2/m", "property": "spin–orbit splittings at the band edges", "method": {"name": "r²SCAN with spin–orbit coupling", "program": "dft", "known_error": "In our tests on 11 semiconductors with no atom heavier than tellurium, r²SCAN's split-off energies were typically 5% under the measured ones (in Carrier and Wei, arXiv:cond-mat/0403409), while its gaps are usually too narrow, and its spin splittings have had only one test against measurement (Sakano et al., arXiv:1205.3005)."}, "notes": ["The bands, and so the gap, were made self-consistent with spin–orbit coupling, with no atom moved.", "The crystal has an inversion, which with time reversal keeps every level twofold, so no band's spins are split.", "Coordinates of k are in the reciprocal axes of the conventional cell.", "The remaining notes are on the crystal's structure and ground state.", "The gap of a halide in r²SCAN+rVV10 is typically 25 to 35% too narrow, by our tests."], "caution": "The crystal's structure or ground state is in some doubt; see the notes after the results.", "values": {"r²SCAN_gap_without_the_coupling_eV": 2.28, "r²SCAN_gap_with_the_coupling_eV": 2.28, "valence_top_at": "zone-boundary point k = (0.5, 0.5, 0)", "conduction_bottom_at": "zone-boundary point k = (0, 0, 0.5)", "valence_spin_splitting_meV": 0, "valence_spin_splitting_coefficient_α_eV_Å": 0, "conduction_spin_splitting_meV": 0, "conduction_spin_splitting_coefficient_α_eV_Å": 0}, "structure": {"cell": {"a": 7.25, "b": 8.789, "c": 5.829, "beta": 110.02}, "sites": [["Ba", "1a", 0, 0, 0], ["Ga", "2l", 0.5, 0.2439, 0.5], ["Zr", "1b", 0, 0.5, 0], ["Cl", "2m", 0.263, 0, 0.538], ["Cl", "2n", 0.1998, 0.5, 0.4303], ["Cl", "4o", 0.2241, 0.2951, 0.9508]], "relaxed_in": "r²SCAN+rVV10", "starting_structure": "a calculated one from the Alexandria database"}, "ground_state": {"method": "r²SCAN+rVV10", "program": "dft", "energy_above_hull_meV_per_atom": 119, "magnetic_order": "none"}, "notes_on_the_results": {"notes": ["Without the coupling, neither edge is a threefold level that lies clear of the other bands, so no split-off energy is given.", "The remaining notes are on the crystal's structure and ground state.", "The crystal's relaxation moved far from the starting structure."]}, "run_times": {"this_property": ["r²SCAN single point, 2 runs (12 atoms): 7 s (36 k-points) and 16 s (120 k-points) on 4 vCPUs (AMD EPYC).", "r²SCAN single point with band energies (12 atoms, 36 k-points, bands at 78 k-points): 5 s on 16 vCPUs (AMD EPYC).", "r²SCAN single point with band energies, 2 runs (12 atoms, 36 k-points): 8 s (bands at 35 k-points) and 9 s (bands at 10 k-points) on 4 vCPUs (AMD EPYC).", "r²SCAN+SOC single point with band energies (12 atoms, 36 k-points, with a search for the band edges over many further k-points): 8 s on 16 vCPUs (AMD EPYC).", "Together these used 6.1 vCPU-minutes."]}}